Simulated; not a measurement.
{"series": "On surfaces of GaF₃, a metal atom takes 3 NMe₂ in exchange for the surface's halide", "what_changes": "the face or the site", "about": "These values are gathered from the members' own records, and the series may have further members that aren't given here. A pair of members is compared in the methods that have both. The methods disagree on it if two put it in opposite orders, each by more than any stated margin, and it's otherwise too close to tell if one is within that margin. Signs are counted likewise. A percentage is null where the mean size is within the margin. Agreement between methods doesn't show that they're right.", "quantities": [{"quantity": "the energy to take up the last ligand from its acid, in eV", "methods_and_checks": ["A model of a step in thermal atomic layer etching. Materials and reagents are varied systematically, so this pair needn't be a known or workable etch. Each value is the energy of its equation's right side less the left, so a large positive one is a very unfavourable step. What isn't in square brackets is a gas. Each gas is the one written molecule, though some would condense or form dimers, as those of Al and Ga do strongly. Plane-wave PAW DFT, with no zero-point terms. Learned potentials proposed the structures, r²SCAN+rVV10 converged them, and any other method is a single point on those. RPBE has no dispersion term, so can put a state that dispersion binds, as it does a large adsorbed molecule, far too high. This sort missed our check against the temperatures at which chlorosilanes and TiCl₄ begin to etch fluoride powders, which tests only an order. Over 17 cases, the energy of an atom's whole removal from one flat face in r²SCAN+rVV10 put 28 of 38 like pairs (74%) in the measured order, where the mark was 75% and chance gives 50%. Those cases rest on seven slabs, and no other ligand or sort of surface was tested. With two or more ligands on the atom, one search alone can miss a far lower form. "], "members": [{"member": "GaF₃(01-12) at its fivefold site", "note": "[Ga with 2 NMe₂] + HNMe₂ → [Ga with 3 NMe₂] + HF. With 2 NMe₂, the Ga atom has moved 3.9 Å from its site, and is already partly removed. With 3 NMe₂, the Ga atom has moved 3.8 Å from its site, and is already partly removed. NMe₂ is dimethylamide. By a learned potential, the surface with 2 NMe₂ on its Ga atom and 2 F fewer is metastable by about 2.4 eV.", "r²SCAN+rVV10": 0.33, "HSE06-D3(BJ)": 0.3, "rev-vdW-DF2": 0.28, "RPBE": 1.11, "ωB97M-V": 0.23}, {"member": "GaF₃(01-12) at its sixfold site", "note": "[Ga with 2 NMe₂] + HNMe₂ → [Ga with 3 NMe₂] + HF. With 2 NMe₂, the Ga atom has moved 3.2 Å from its site, and is already partly removed. With 3 NMe₂, the Ga atom has moved 3.3 Å from its site, and is already partly removed. NMe₂ is dimethylamide. By a learned potential, the surface with 2 NMe₂ on its Ga atom and 2 F fewer is metastable by about 1.8 eV.", "r²SCAN+rVV10": 0.3, "HSE06-D3(BJ)": 0.29, "rev-vdW-DF2": 0.31, "RPBE": 1.29, "ωB97M-V": 0.23}, {"member": "GaF₃(01-12) with one added GaF₃ unit", "note": "[Ga with 2 NMe₂] + HNMe₂ → [Ga with 3 NMe₂] + HF. NMe₂ is dimethylamide. By a learned potential, the surface with 2 NMe₂ on its Ga atom and 2 F fewer is metastable by about 0.4 eV.", "r²SCAN+rVV10": 0.96, "HSE06-D3(BJ)": 0.84, "rev-vdW-DF2": 0.84, "RPBE": 1.21}], "agreement": {"margin": 0.03, "all methods but RPBE": {"on_each_member's_sign": {"agree": 3, "disagree": 0}, "on_each_pair's_order": {"agree": 2, "disagree": 0, "too_close_to_tell": 1}}, "all methods": {"on_each_member's_sign": {"agree": 3, "disagree": 0}, "on_each_pair's_order": {"agree": 1, "disagree": 1, "too_close_to_tell": 1}}, "HSE06-D3(BJ) against r²SCAN+rVV10": {"on_each_member's_sign": {"agree": 3, "disagree": 0}, "on_each_pair's_order": {"agree": 2, "disagree": 0, "too_close_to_tell": 1}, "mean_difference": -0.0533, "mean_absolute_difference_as_percent_of_the_mean_size": 10.1, "mean_absolute_difference_in_changes_between_members_as_percent_of_their_mean_size": 16.7}, "rev-vdW-DF2 against r²SCAN+rVV10": {"on_each_member's_sign": {"agree": 3, "disagree": 0}, "on_each_pair's_order": {"agree": 2, "disagree": 0, "too_close_to_tell": 1}, "mean_difference": -0.0533, "mean_absolute_difference_as_percent_of_the_mean_size": 11.3, "mean_absolute_difference_in_changes_between_members_as_percent_of_their_mean_size": 19.7}, "ωB97M-V against r²SCAN+rVV10": {"on_each_member's_sign": {"agree": 2, "disagree": 0}, "on_each_pair's_order": {"agree": 0, "disagree": 0, "too_close_to_tell": 1}, "mean_difference": -0.085, "mean_absolute_difference_as_percent_of_the_mean_size": 27.0, "mean_absolute_difference_in_changes_between_members_as_percent_of_their_mean_size": 100.0}, "RPBE against r²SCAN+rVV10": {"on_each_member's_sign": {"agree": 3, "disagree": 0}, "on_each_pair's_order": {"agree": 1, "disagree": 1, "too_close_to_tell": 1}, "mean_difference": 0.673, "mean_absolute_difference_as_percent_of_the_mean_size": 127.0, "mean_absolute_difference_in_changes_between_members_as_percent_of_their_mean_size": 112.1}}}, {"quantity": "the energy for the atom to leave with its ligands, in eV", "methods_and_checks": ["A model of a step in thermal atomic layer etching. Materials and reagents are varied systematically, so this pair needn't be a known or workable etch. Each value is the energy of its equation's right side less the left, so a large positive one is a very unfavourable step. What isn't in square brackets is a gas. Each gas is the one written molecule, though some would condense or form dimers, as those of Al and Ga do strongly. Plane-wave PAW DFT, with no zero-point terms. Learned potentials proposed the structures, r²SCAN+rVV10 converged them, and any other method is a single point on those. RPBE has no dispersion term, so can put a state that dispersion binds, as it does a large adsorbed molecule, far too high. This sort missed our check against the temperatures at which chlorosilanes and TiCl₄ begin to etch fluoride powders, which tests only an order. Over 17 cases, the energy of an atom's whole removal from one flat face in r²SCAN+rVV10 put 28 of 38 like pairs (74%) in the measured order, where the mark was 75% and chance gives 50%. Those cases rest on seven slabs, and no other ligand or sort of surface was tested. With two or more ligands on the atom, one search alone can miss a far lower form. "], "members": [{"member": "GaF₃(01-12) at its fivefold site", "note": "[Ga with 3 NMe₂] → [vacancy] + Ga(NMe₂)₃. With 3 NMe₂, the Ga atom has moved 3.8 Å from its site, and is already partly removed. By a learned potential, the surface with 3 NMe₂ on its Ga atom and 3 F fewer is metastable by about 1.7 eV. In r²SCAN+rVV10 the vacancy can heal by 1.1 eV.", "r²SCAN+rVV10": 5.11, "HSE06-D3(BJ)": 4.58, "rev-vdW-DF2": 4.38, "RPBE": 1.44, "ωB97M-V": 5.09}, {"member": "GaF₃(01-12) at its sixfold site", "note": "[Ga with 3 NMe₂] → [vacancy] + Ga(NMe₂)₃. With 3 NMe₂, the Ga atom has moved 3.3 Å from its site, and is already partly removed. By a learned potential, the surface with 3 NMe₂ on its Ga atom and 3 F fewer is metastable by about 0.7 eV. In r²SCAN+rVV10 the vacancy can heal by 1.0 eV.", "r²SCAN+rVV10": 5.35, "HSE06-D3(BJ)": 4.83, "rev-vdW-DF2": 4.55, "RPBE": 1.51, "ωB97M-V": 5.23}, {"member": "GaF₃(01-12) with one added GaF₃ unit", "note": "[Ga with 3 NMe₂] → [vacancy] + Ga(NMe₂)₃.", "r²SCAN+rVV10": 4.18, "HSE06-D3(BJ)": 3.7, "rev-vdW-DF2": 3.49, "RPBE": 1.04}], "agreement": {"margin": 0.03, "all methods but RPBE": {"on_each_member's_sign": {"agree": 3, "disagree": 0}, "on_each_pair's_order": {"agree": 3, "disagree": 0}}, "all methods": {"on_each_member's_sign": {"agree": 3, "disagree": 0}, "on_each_pair's_order": {"agree": 3, "disagree": 0}}, "HSE06-D3(BJ) against r²SCAN+rVV10": {"on_each_member's_sign": {"agree": 3, "disagree": 0}, "on_each_pair's_order": {"agree": 3, "disagree": 0}, "mean_difference": -0.51, "mean_absolute_difference_as_percent_of_the_mean_size": 10.5, "mean_absolute_difference_in_changes_between_members_as_percent_of_their_mean_size": 4.3}, "rev-vdW-DF2 against r²SCAN+rVV10": {"on_each_member's_sign": {"agree": 3, "disagree": 0}, "on_each_pair's_order": {"agree": 3, "disagree": 0}, "mean_difference": -0.74, "mean_absolute_difference_as_percent_of_the_mean_size": 15.2, "mean_absolute_difference_in_changes_between_members_as_percent_of_their_mean_size": 9.4}, "ωB97M-V against r²SCAN+rVV10": {"on_each_member's_sign": {"agree": 2, "disagree": 0}, "on_each_pair's_order": {"agree": 1, "disagree": 0}, "mean_difference": -0.07, "mean_absolute_difference_as_percent_of_the_mean_size": 1.3, "mean_absolute_difference_in_changes_between_members_as_percent_of_their_mean_size": 41.7}, "RPBE against r²SCAN+rVV10": {"on_each_member's_sign": {"agree": 3, "disagree": 0}, "on_each_pair's_order": {"agree": 3, "disagree": 0}, "mean_difference": -3.55, "mean_absolute_difference_as_percent_of_the_mean_size": 72.7, "mean_absolute_difference_in_changes_between_members_as_percent_of_their_mean_size": 59.8}}}, {"quantity": "the energy of the whole removal from this site, in eV", "methods_and_checks": ["A model of a step in thermal atomic layer etching. Materials and reagents are varied systematically, so this pair needn't be a known or workable etch. Each value is the energy of its equation's right side less the left, so a large positive one is a very unfavourable step. What isn't in square brackets is a gas. Each gas is the one written molecule, though some would condense or form dimers, as those of Al and Ga do strongly. Plane-wave PAW DFT, with no zero-point terms. Learned potentials proposed the structures, r²SCAN+rVV10 converged them, and any other method is a single point on those. RPBE has no dispersion term, so can put a state that dispersion binds, as it does a large adsorbed molecule, far too high. This sort missed our check against the temperatures at which chlorosilanes and TiCl₄ begin to etch fluoride powders, which tests only an order. Over 17 cases, the energy of an atom's whole removal from one flat face in r²SCAN+rVV10 put 28 of 38 like pairs (74%) in the measured order, where the mark was 75% and chance gives 50%. Those cases rest on seven slabs, and no other ligand or sort of surface was tested. With two or more ligands on the atom, one search alone can miss a far lower form. "], "members": [{"member": "GaF₃(01-12) at its fivefold site", "note": "[surface] + 3 HNMe₂ → [vacancy] + Ga(NMe₂)₃ + 3 HF. In r²SCAN+rVV10 the vacancy can heal by 1.1 eV.", "r²SCAN+rVV10": 6.27, "HSE06-D3(BJ)": 5.59, "rev-vdW-DF2": 5.11, "RPBE": 4.17, "ωB97M-V": 5.96}, {"member": "GaF₃(01-12) at its sixfold site", "note": "[surface] + 3 HNMe₂ → [vacancy] + Ga(NMe₂)₃ + 3 HF. In r²SCAN+rVV10 the vacancy can heal by 1.0 eV.", "r²SCAN+rVV10": 6.17, "HSE06-D3(BJ)": 5.46, "rev-vdW-DF2": 5.0, "RPBE": 3.95, "ωB97M-V": 5.8}, {"member": "GaF₃(01-12) with one added GaF₃ unit", "note": "[surface] + 3 HNMe₂ → [vacancy] + Ga(NMe₂)₃ + 3 HF.", "r²SCAN+rVV10": 4.51, "HSE06-D3(BJ)": 3.84, "rev-vdW-DF2": 3.53, "RPBE": 2.84, "ωB97M-V": 4.22}], "agreement": {"margin": 0.03, "all methods but RPBE": {"on_each_member's_sign": {"agree": 3, "disagree": 0}, "on_each_pair's_order": {"agree": 3, "disagree": 0}}, "all methods": {"on_each_member's_sign": {"agree": 3, "disagree": 0}, "on_each_pair's_order": {"agree": 3, "disagree": 0}}, "HSE06-D3(BJ) against r²SCAN+rVV10": {"on_each_member's_sign": {"agree": 3, "disagree": 0}, "on_each_pair's_order": {"agree": 3, "disagree": 0}, "mean_difference": -0.687, "mean_absolute_difference_as_percent_of_the_mean_size": 12.2, "mean_absolute_difference_in_changes_between_members_as_percent_of_their_mean_size": 2.3}, "rev-vdW-DF2 against r²SCAN+rVV10": {"on_each_member's_sign": {"agree": 3, "disagree": 0}, "on_each_pair's_order": {"agree": 3, "disagree": 0}, "mean_difference": -1.1, "mean_absolute_difference_as_percent_of_the_mean_size": 19.5, "mean_absolute_difference_in_changes_between_members_as_percent_of_their_mean_size": 10.8}, "ωB97M-V against r²SCAN+rVV10": {"on_each_member's_sign": {"agree": 3, "disagree": 0}, "on_each_pair's_order": {"agree": 3, "disagree": 0}, "mean_difference": -0.323, "mean_absolute_difference_as_percent_of_the_mean_size": 5.7, "mean_absolute_difference_in_changes_between_members_as_percent_of_their_mean_size": 4.5}, "RPBE against r²SCAN+rVV10": {"on_each_member's_sign": {"agree": 3, "disagree": 0}, "on_each_pair's_order": {"agree": 3, "disagree": 0}, "mean_difference": -2.0, "mean_absolute_difference_as_percent_of_the_mean_size": 35.3, "mean_absolute_difference_in_changes_between_members_as_percent_of_their_mean_size": 31.2}}}, {"quantity": "the energy to take up the last ligand from another reagent, in eV", "methods_and_checks": ["A model of a step in thermal atomic layer etching. Materials and reagents are varied systematically, so this pair needn't be a known or workable etch. Each value is the energy of its equation's right side less the left, so a large positive one is a very unfavourable step. What isn't in square brackets is a gas. Each gas is the one written molecule, though some would condense or form dimers, as those of Al and Ga do strongly. Plane-wave PAW DFT, with no zero-point terms. Learned potentials proposed the structures, r²SCAN+rVV10 converged them, and any other method is a single point on those. RPBE has no dispersion term, so can put a state that dispersion binds, as it does a large adsorbed molecule, far too high. This sort missed our check against the temperatures at which chlorosilanes and TiCl₄ begin to etch fluoride powders, which tests only an order. Over 17 cases, the energy of an atom's whole removal from one flat face in r²SCAN+rVV10 put 28 of 38 like pairs (74%) in the measured order, where the mark was 75% and chance gives 50%. Those cases rest on seven slabs, and no other ligand or sort of surface was tested. With two or more ligands on the atom, one search alone can miss a far lower form. "], "members": [{"member": "GaF₃(01-12) at its fivefold site", "note": "[Ga with 2 NMe₂] + Ga(NMe₂)₃ → [Ga with 3 NMe₂] + GaF(NMe₂)₂. With 2 NMe₂, the Ga atom has moved 3.9 Å from its site, and is already partly removed. With 3 NMe₂, the Ga atom has moved 3.8 Å from its site, and is already partly removed. By a learned potential, the surface with 2 NMe₂ on its Ga atom and 2 F fewer is metastable by about 2.4 eV.", "r²SCAN+rVV10": -0.4, "HSE06-D3(BJ)": -0.39, "rev-vdW-DF2": -0.41, "RPBE": 0.2, "ωB97M-V": -0.47}, {"member": "GaF₃(01-12) at its sixfold site", "note": "[Ga with 2 NMe₂] + Ga(NMe₂)₃ → [Ga with 3 NMe₂] + GaF(NMe₂)₂. With 2 NMe₂, the Ga atom has moved 3.2 Å from its site, and is already partly removed. With 3 NMe₂, the Ga atom has moved 3.3 Å from its site, and is already partly removed. By a learned potential, the surface with 2 NMe₂ on its Ga atom and 2 F fewer is metastable by about 1.8 eV.", "r²SCAN+rVV10": -0.44, "HSE06-D3(BJ)": -0.39, "rev-vdW-DF2": -0.38, "RPBE": 0.38, "ωB97M-V": -0.46}, {"member": "GaF₃(01-12) with one added GaF₃ unit", "note": "[Ga with 2 NMe₂] + Ga(NMe₂)₃ → [Ga with 3 NMe₂] + GaF(NMe₂)₂. By a learned potential, the surface with 2 NMe₂ on its Ga atom and 2 F fewer is metastable by about 0.4 eV.", "r²SCAN+rVV10": 0.22, "HSE06-D3(BJ)": 0.15, "rev-vdW-DF2": 0.15, "RPBE": 0.3}], "agreement": {"margin": 0.03, "all methods but RPBE": {"on_each_member's_sign": {"agree": 3, "disagree": 0}, "on_each_pair's_order": {"agree": 2, "disagree": 0, "too_close_to_tell": 1}}, "all methods": {"on_each_member's_sign": {"agree": 1, "disagree": 2}, "on_each_pair's_order": {"agree": 1, "disagree": 2}}, "HSE06-D3(BJ) against r²SCAN+rVV10": {"on_each_member's_sign": {"agree": 3, "disagree": 0}, "on_each_pair's_order": {"agree": 2, "disagree": 0, "too_close_to_tell": 1}, "mean_difference": -0.00333, "mean_absolute_difference_as_percent_of_the_mean_size": 12.3, "mean_absolute_difference_in_changes_between_members_as_percent_of_their_mean_size": 18.2}, "rev-vdW-DF2 against r²SCAN+rVV10": {"on_each_member's_sign": {"agree": 3, "disagree": 0}, "on_each_pair's_order": {"agree": 2, "disagree": 0, "too_close_to_tell": 1}, "mean_difference": -0.00667, "mean_absolute_difference_as_percent_of_the_mean_size": 13.2, "mean_absolute_difference_in_changes_between_members_as_percent_of_their_mean_size": 19.7}, "ωB97M-V against r²SCAN+rVV10": {"on_each_member's_sign": {"agree": 2, "disagree": 0}, "on_each_pair's_order": {"agree": 0, "disagree": 0, "too_close_to_tell": 1}, "mean_difference": -0.045, "mean_absolute_difference_as_percent_of_the_mean_size": 10.7, "mean_absolute_difference_in_changes_between_members_as_percent_of_their_mean_size": 125.0}, "RPBE against r²SCAN+rVV10": {"on_each_member's_sign": {"agree": 1, "disagree": 2}, "on_each_pair's_order": {"agree": 1, "disagree": 2}, "mean_difference": 0.5, "mean_absolute_difference_as_percent_of_the_mean_size": 141.5, "mean_absolute_difference_in_changes_between_members_as_percent_of_their_mean_size": 112.1}}}, {"quantity": "the energy of the whole removal from this site by that reagent, in eV", "methods_and_checks": ["A model of a step in thermal atomic layer etching. Materials and reagents are varied systematically, so this pair needn't be a known or workable etch. Each value is the energy of its equation's right side less the left, so a large positive one is a very unfavourable step. What isn't in square brackets is a gas. Each gas is the one written molecule, though some would condense or form dimers, as those of Al and Ga do strongly. Plane-wave PAW DFT, with no zero-point terms. Learned potentials proposed the structures, r²SCAN+rVV10 converged them, and any other method is a single point on those. RPBE has no dispersion term, so can put a state that dispersion binds, as it does a large adsorbed molecule, far too high. This sort missed our check against the temperatures at which chlorosilanes and TiCl₄ begin to etch fluoride powders, which tests only an order. Over 17 cases, the energy of an atom's whole removal from one flat face in r²SCAN+rVV10 put 28 of 38 like pairs (74%) in the measured order, where the mark was 75% and chance gives 50%. Those cases rest on seven slabs, and no other ligand or sort of surface was tested. With two or more ligands on the atom, one search alone can miss a far lower form. "], "members": [{"member": "GaF₃(01-12) at its fivefold site", "note": "[surface] + 2 Ga(NMe₂)₃ → [vacancy] + 3 GaF(NMe₂)₂. In r²SCAN+rVV10 the vacancy can heal by 1.1 eV.", "r²SCAN+rVV10": 4.06, "HSE06-D3(BJ)": 3.54, "rev-vdW-DF2": 3.03, "RPBE": 1.44, "ωB97M-V": 3.87}, {"member": "GaF₃(01-12) at its sixfold site", "note": "[surface] + 2 Ga(NMe₂)₃ → [vacancy] + 3 GaF(NMe₂)₂. In r²SCAN+rVV10 the vacancy can heal by 1.0 eV.", "r²SCAN+rVV10": 3.97, "HSE06-D3(BJ)": 3.42, "rev-vdW-DF2": 2.92, "RPBE": 1.21, "ωB97M-V": 3.71}, {"member": "GaF₃(01-12) with one added GaF₃ unit", "note": "[surface] + 2 Ga(NMe₂)₃ → [vacancy] + 3 GaF(NMe₂)₂.", "r²SCAN+rVV10": 2.3, "HSE06-D3(BJ)": 1.79, "rev-vdW-DF2": 1.45, "RPBE": 0.1, "ωB97M-V": 2.12}], "agreement": {"margin": 0.03, "all methods but RPBE": {"on_each_member's_sign": {"agree": 3, "disagree": 0}, "on_each_pair's_order": {"agree": 3, "disagree": 0}}, "all methods": {"on_each_member's_sign": {"agree": 3, "disagree": 0}, "on_each_pair's_order": {"agree": 3, "disagree": 0}}, "HSE06-D3(BJ) against r²SCAN+rVV10": {"on_each_member's_sign": {"agree": 3, "disagree": 0}, "on_each_pair's_order": {"agree": 3, "disagree": 0}, "mean_difference": -0.527, "mean_absolute_difference_as_percent_of_the_mean_size": 15.3, "mean_absolute_difference_in_changes_between_members_as_percent_of_their_mean_size": 2.3}, "rev-vdW-DF2 against r²SCAN+rVV10": {"on_each_member's_sign": {"agree": 3, "disagree": 0}, "on_each_pair's_order": {"agree": 3, "disagree": 0}, "mean_difference": -0.977, "mean_absolute_difference_as_percent_of_the_mean_size": 28.4, "mean_absolute_difference_in_changes_between_members_as_percent_of_their_mean_size": 11.4}, "ωB97M-V against r²SCAN+rVV10": {"on_each_member's_sign": {"agree": 3, "disagree": 0}, "on_each_pair's_order": {"agree": 3, "disagree": 0}, "mean_difference": -0.21, "mean_absolute_difference_as_percent_of_the_mean_size": 6.1, "mean_absolute_difference_in_changes_between_members_as_percent_of_their_mean_size": 4.5}, "RPBE against r²SCAN+rVV10": {"on_each_member's_sign": {"agree": 3, "disagree": 0}, "on_each_pair's_order": {"agree": 3, "disagree": 0}, "mean_difference": -2.53, "mean_absolute_difference_as_percent_of_the_mean_size": 73.4, "mean_absolute_difference_in_changes_between_members_as_percent_of_their_mean_size": 31.8}}}]}